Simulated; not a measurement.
{"step": "Cu(P(CH3)3)(Cp)* → Cu(P(CH3)3)* + (Cp)*", "abbreviations": {"Cp": "cyclopentadienyl, C5H5"}, "face": "Cu(111)", "about": "Part of a network of reactions for the thermal atomic layer deposition of Cu on itself. The slab was cut from the crystal at rev-vdW-DF2's lattice (a = 3.608 Å), and is 6.2 Å thick, with its lowest 50% of atoms held. In rev-vdW-DF2's tests of this slab with Cl, CO and an adatom, a finer k-mesh than the energies' moved an energy of adsorption by up to 0.02 eV (1.4%), a wider cell (where the site was the same) by 0.03 eV (2.2%), and more held layers by 0.04 eV (3.0%), where the percentages are of those energies' mean size.", "method": "Plane-wave PAW DFT in our DFT code. rev-vdW-DF2 made the structures and vibrations, from starts that learned potentials proposed, and r²SCAN+rVV10, optB88-vdW and RPBE are single points on those structures. optB88-vdW is close kin to rev-vdW-DF2, so their agreement shows little, and RPBE has no dispersion, so it binds large fragments too weakly. A star marks what is adsorbed. Each fragment is alone in its cell on a clean face, where a film that grows is crowded and rough. Energies are electronic, with no zero-point energy unless they say so. The slab is Cu100, with its lowest 50 atoms held, in a cell of 1.41 nm² by 25 Å, with a dipole correction. Its k-mesh is 2×2 shifted for structures and 3×3 shifted for energies, which are extrapolated from a Gaussian smearing of 0.2 eV. Each energy had a search for lower electronic states. rev-vdW-DF2's also tested for a magnet, and the other methods have spin only where it found one. Wavenumbers are with the slab held still, so by the reduced mass the stretch of a bond to one of its atoms is too low, by up to about half where that atom is much the lighter. Reactants and products are each at their lowest found, and apart, from runs that aren't among those timed here. For a metal complex that any cycle doses, a whole silane, H2, O2, O3 and N2O, that is only among the forms in which it lands from the gas. Free molecules and solids were relaxed in rev-vdW-DF2 too, in cells and meshes of their own, and each method has one cutoff for them and the slab. Atoms count as bonded within 1.22 times the sum of their covalent radii plus 0.1 Å, and hollows of different stacking aren't told apart.", "search": "The learned potential PET-MAD began 64 scans, and refined the lowest, which it also tried at 24 other places. Another learned potential climbed from 32 copies of the lowest tops. DFT tried 3 of the lowest paths, and a lower one may exist. Moves between sites and conformers are taken to be faster than the step. One calculator jumped between all these structures, which is the likely cause of any warning on its trajectory's energy.", "known_errors": ["Against 15 barriers of small molecules on Ru, Rh, Ir and NiAl, derived from measurements (three are those of functionals that match molecular beams, one of them RPBE), the mean absolute error was 0.41 eV (46% of the mean size) in rev-vdW-DF2, 0.50 (55%) in r²SCAN+rVV10, 0.35 (39%) in optB88-vdW and 0.16 (18%) in RPBE. On average rev-vdW-DF2 put the 7 from the gas 0.56 eV (77%) too low, the 5 splittings on the surface 0.29 eV (31%) too low and the 3 recombinations 0.28 eV (22%) too high. In rev-vdW-DF2, 29 differences between them of over 0.2 eV (0.87 on average) were 58% off, and 86% had the right sign. So rev-vdW-DF2 missed our pass mark (0.2 eV and 25%, with differences under 50% off and 85% right in sign). RPBE met it. Trends between faces are barely tested. No measured case had a halogen, a precursor or a large ligand, or was on Mo or a silicide.", "In all 26 whole reactions that were checked against tabulated enthalpies (of metal halides, carbonyls and RuO₄), all four methods put the way from the gaseous precursor to the film too far uphill, by a mean 1.6 to 1.9 eV a molecule (47% to 57% of the mean size). Their spread doesn't show this error, and how it's shared among the steps is unknown.", "A random 162 steps were searched again on PET-MAD alone, about three times as hard and from another seed. In rev-vdW-DF2 its top was over 0.1 eV lower (about 14% of a typical barrier) in 24, and that much higher in 11. Only 10 of the lower ones were converged saddles that lead to the products, and those were at most 0.5 eV lower.", "As a test of the program alone, VASP made r²SCAN+rVV10 single points on the same structures for 1099 steps of smaller fragments without spin. Its barriers differed from our DFT code's by a mean 0.004 eV (0.6% of their mean size), and by at most 0.03."], "outcome": "On the lowest proposed path DFT found no saddle, and its start relaxed straight to the products. The top is no stationary point: DFT relaxed it with its reacting coordinates held where PET-MAD's path was highest, and with springs on any other bond within the adsorbate that was about to part.", "top_above_the_reactants_eV": {"rev-vdW-DF2": 0.03, "r²SCAN+rVV10": -0.02, "optB88-vdW": 0.09, "RPBE": 0.08, "range": "0.11 eV, of values near zero (0.11 eV without RPBE)"}, "top_above_the_free_molecule_eV": {"rev-vdW-DF2": -1.68, "r²SCAN+rVV10": -2.19, "optB88-vdW": -1.77, "RPBE": 0.19, "range": "2.38 eV, 163% of their mean size (0.51 eV without RPBE)", "signs": "differ, but only by RPBE's"}, "reaction_energy_eV": {"rev-vdW-DF2": -0.26, "r²SCAN+rVV10": -0.29, "optB88-vdW": -0.21, "RPBE": -0.36, "range": "0.15 eV, 54% of their mean size (0.08 eV without RPBE)", "signs": "agree"}, "rates": {"about": "By transition-state theory, at kT/h over the highest in free energy of the top and the two sides, with no tunnelling, diffusion or count of equivalent paths. Where two fragments meet, a constant is per site, and is to be multiplied by both coverages. The adsorbate's atoms vibrate harmonically on a rigid slab, with imaginary modes and those under 50 cm⁻¹ raised to that, which understates the entropy of what is loosely bound.", "°C": [200, 300, 400], "forward": {"rev-vdW-DF2_zero_point_change_to_the_top_eV": 0.0, "rev-vdW-DF2_prefactor_over_the_top_at_300_°C_per_s": "1.0e+12", "log10_rate_constant_per_s": {"rev-vdW-DF2": [11.6, 11.7, 11.7], "r²SCAN+rVV10": [12.2, 12.2, 12.1], "optB88-vdW": [11.0, 11.2, 11.3], "RPBE": [11.2, 11.3, 11.4], "range": [1.2, 1.0, 0.8], "range_without_RPBE": [1.2, 1.0, 0.8]}}, "backward": {"rev-vdW-DF2_zero_point_change_to_the_top_eV": -0.02, "rev-vdW-DF2_prefactor_over_the_top_at_300_°C_per_s": "9.8e+11", "log10_rate_constant_per_s": {"rev-vdW-DF2": [9.1, 9.6, 10.0], "r²SCAN+rVV10": [9.4, 9.9, 10.2], "optB88-vdW": [9.1, 9.6, 9.9], "RPBE": [7.7, 8.4, 8.9], "range": [1.7, 1.5, 1.3], "range_without_RPBE": [0.3, 0.3, 0.3]}}, "from_the_gas": {"about": "Of an ideal gas that is trapped at every collision, and then either leaves or takes this step, on 15 sites a nm².", "collisions_per_site_and_s_at_10_Pa": [5600.0, 5100.0, 4700.0], "log10_chance_per_collision": {"rev-vdW-DF2": [0.0, 0.0, 0.0], "r²SCAN+rVV10": [0.0, 0.0, 0.0], "optB88-vdW": [0.0, 0.0, 0.0], "RPBE": [-7.7, -7.2, -6.9], "range": [7.7, 7.2, 6.9], "range_without_RPBE": [0.0, 0.0, 0.0]}}}, "in_rev-vdW-DF2": {"apart": {"Cu(P(CH3)3)(Cp)*": "Cu to 3 Cu; C to 1 Cu (×2)", "Cu(P(CH3)3)*": "Cu to 3 Cu", "(Cp)*": "C to 1 Cu (×3)"}, "along_the_path": {"top": {"eV_against_the_top_on_the_structures_mesh": 0.0, "parting_Cu1–C17_Å": 2.48, "bonded": "Cu to 3 Cu; C to 1 Cu (×4)"}, "after": {"eV_against_the_top_on_the_structures_mesh": -0.23, "parting_Cu1–C17_Å": 3.71, "bonded": "Cu to 3 Cu; C to 1 Cu (×5)"}}, "at_the_top": {"bonds_to_the_slab_Å": {"Cu1–Cu(s)": [2.39, 2.42, 2.53], "C15–Cu(s)": [2.33], "C17–Cu(s)": [2.21], "C21–Cu(s)": [2.29], "C23–Cu(s)": [2.32]}, "own_bonds_Å": {"Cu1–P6": 2.21, "C2–P6": 1.83, "P6–C7": 1.83, "P6–C11": 1.84, "C15–C17": 1.45, "C17–C19": 1.45, "C19–C21": 1.41, "C15–C23": 1.41, "C21–C23": 1.44}, "bader_charge_e": 0.01, "bader_charges_e": {"Cu1": 0.16, "C2": -0.55, "P6": 1.56, "C7": -0.54, "C11": -0.52, "C15": -0.11, "C17": -0.16, "C19": -0.1, "C21": -0.12, "C23": -0.11}, "work_function_eV": {"clean": 5.04, "with_it": 3.54}, "d_band_centre_of_the_bonded_atoms_when_clean_eV": -2.45, "largest_move_of_a_slab_atom_Å": 0.21, "wavenumbers_cm-1": "14 24 43 51 59 76 84 89 114 149 155 158 187 192 208 209 213 223 243 246 337 562 569 648 711 717 718 733 759 771 791 798 823 829 841 869 932 934 937 940 978 1026 1035 1068 1206 1269 1270 1276 1291 1326 1371 1389 1390 1396 1401 1405 1416 1421 2808 2924 2925 2941 3001 3002 3020 3027 3029 3034 3097 3102 3111 3118", "structure_Å": "Cu1 0.00 0.00 1.91; C2 -2.72 -1.05 3.69; H3 -3.10 -1.52 2.77; H4 -3.10 -0.02 3.72; H5 -3.09 -1.61 4.57; P6 -0.89 -1.04 3.64; C7 -0.46 -2.82 3.71; H8 -0.81 -3.30 2.78; H9 -0.93 -3.31 4.58; H10 0.63 -2.94 3.75; C11 -0.44 -0.45 5.32; H12 -0.76 0.60 5.44; H13 -0.91 -1.06 6.10; H14 0.65 -0.49 5.44; C15 2.30 2.75 2.29; H16 1.55 3.51 2.49; C17 2.06 1.32 2.31; H18 1.26 0.94 2.98; C19 3.36 0.69 2.33; H20 3.54 -0.37 2.52; C21 4.36 1.69 2.29; H22 5.42 1.53 2.46; C23 3.70 2.97 2.27; H24 4.20 3.93 2.43; Cu(s) 0.38 -1.27 -0.08; Cu(s) -0.95 1.04 -0.05; Cu(s) 1.58 0.97 0.18; Cu(s) 2.91 3.28 0.11; Cu(s) 4.25 0.97 0.12"}}, "notes": ["Whatever has over nine atoms other than H is in a wider cell than the rest. Each energy is taken against its own cell's clean slab.", "In RPBE the reactant lies above the free molecule at this structure, so that method's rates here mean little."], "run_times": ["a search for a fragment's poses with the learned potential PET-MAD (124 atoms): 1,617 s on 16 vCPUs (AMD EPYC).", "a search for a step's saddles with the learned potential PET-MAD (124 atoms): 4,720 s on 16 vCPUs (AMD EPYC).", "rev-vdW-DF2 search for a saddle and its ends in our DFT code, with the learned potential PET-MAD choosing the steps, 2 runs (124 atoms): 285 to 2,124 s each on 16 vCPUs (AMD EPYC).", "rev-vdW-DF2 relaxation of a slab in our DFT code (100 atoms): 52 s on 16 vCPUs (AMD EPYC).", "rev-vdW-DF2 single point on a slab in our DFT code, with a search for lower electronic states, 3 runs (100 to 124 atoms): 39 to 812 s each on 16 vCPUs (AMD EPYC, Intel Xeon).", "r²SCAN+rVV10 single point on a slab in our DFT code, with a search for lower electronic states, 2 runs (100 to 124 atoms): 264 to 505 s each on 16 vCPUs (AMD EPYC, Intel Xeon).", "optB88-vdW single point on a slab in our DFT code, with a search for lower electronic states, 2 runs (100 to 124 atoms): 194 s each on 16 vCPUs (AMD EPYC, Intel Xeon).", "RPBE single point on a slab in our DFT code, with a search for lower electronic states, 2 runs (100 to 124 atoms): 100 to 118 s each on 16 vCPUs (AMD EPYC, Intel Xeon).", "searches for saddles and their ends with a learned potential, and not DFT (124 atoms): 17 s on one shared H100.", "rev-vdW-DF2 force constants of an adsorbate by finite differences in our DFT code, 4 runs (124 atoms): 1,480 to 4,453 s each on 16 vCPUs (AMD EPYC, Intel Xeon)."]}